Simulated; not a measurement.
{"formula": "Sr14Sn3As12", "space_group": "R3", "property": "surface energy and band edges", "of": {"face": "(1 0 -1 1)", "terminations": ["Sr, with As at 0.75 Å beneath it as cut", "Sr, with As at 0.36 Å beneath it as cut"]}, "method": {"name": "r²SCAN+rVV10 on a slab, with HSE06 for the band edges that are marked so", "program": "dft", "known_error": "In our tests on ten faces, ionisation energies were on average 0.4 eV off in HSE06 and 0.8 in r²SCAN, and up to 1.1 and 1.7 too low (MgO), and seven faces' affinities 0.3 and 0.4 eV off on average, and up to 0.9 and 1.2; the surface energy is untested."}, "notes": ["The band edges given are the crystal's own.", "The surface stress is rough: in our test on one face of a metal, it went from 0.8 to 1.9 N/m with the mesh and the thickness.", "The cut parts a slightly buckled plane of atoms, and a face that ends in the whole plane can have very different values.", "The cut breaks 16.7 Sr–As (3.11 to 3.53 Å), 2.2 Sr–Sn (3.23 to 3.39 Å) and 1.1 Sn–As (2.66 Å) bonds per nm², for the two new faces together.", "The slab's two sides differ, so its energy and stress are their means, and any pair of numbers is in the order of the terminations.", "The slab is bare and stoichiometric. A learned potential (PET-OMat) chose its cut and starting positions, from which r²SCAN+rVV10 relaxed it, with its middle held. A reconstruction may have been missed.", "The values leave out spin–orbit coupling.", "The remaining notes are on the crystal's structure and ground state.", "The gap in r²SCAN+rVV10 is typically 20 to 30% too narrow, by our tests."], "caution": "Some of these results are doubtful; see the notes after them.", "values": {"mean_surface_energy_J_per_m2": 0.79, "ionisation_energy_eV": [3.91, 3.3], "electron_affinity_eV": [2.7, 2.09], "ionisation_energy_hse06_eV": [3.97, 3.38], "electron_affinity_hse06_eV": [2.49, 1.9], "work_function_eV": [3.78, 3.16], "mean_tensile_surface_stress_averaged_over_directions_N_per_m": 0.4, "outer_atoms_move_out_from_slab_middle_A": [{"Sr": -0.55}, {"Sr": -0.04}]}, "structure": {"cell": {"a": 13.058, "c": 17.267}, "sites": [["Sr", "3a", 0, 0, 0], ["Sr", "3a", 0, 0, 0.2139], ["Sr", "9b", 0.0423, 0.4435, 0.8244], ["Sr", "9b", 0.046, 0.5951, 0.5825], ["Sr", "9b", 0.0476, 0.5972, 0.0881], ["Sr", "9b", 0.0721, 0.4771, 0.3423], ["Sn", "3a", 0, 0, 0.4011], ["Sn", "3a", 0, 0, 0.5653], ["Sn", "3a", 0, 0, 0.792], ["As", "9b", 0.1605, 0.7094, 0.768], ["As", "9b", 0.1671, 0.4629, 0.0086], ["As", "9b", 0.1694, 0.7205, 0.2627], ["As", "9b", 0.1705, 0.4564, 0.5278]], "relaxed_in": "r²SCAN+rVV10", "starting_structure": "a calculated one from the Materials Project", "slab": {"atoms": 87, "thickness_A": 28.4, "surface_cell": {"a": 9.49, "b": 9.49, "gamma": 93.0}}}, "ground_state": {"method": "r²SCAN+rVV10", "program": "dft", "energy_above_hull_meV_per_atom": 0, "magnetic_order": "none"}, "notes_on_the_results": {"notes": ["Relaxing moves Sr atoms by up to 1.6 Å, so the values are of a face that has rearranged, and may no longer end as it was cut.", "The slab has next to no gap, because its faces have states of their own or charge passes between them. Moments or a larger reconstruction could open a gap and lower the energy.", "HSE06 was run on a mesh that is coarse for a slab with no gap, so its band edges are less sure."]}, "run_times": {"this_property": ["The learned potential PET-OMat, first guess at the structure, which DFT may not use (29 atoms): 10 s on 4 vCPUs (AMD EPYC).", "The learned potential PET-OMat, screening and relaxations of candidate slabs, 4 runs (at most 128 atoms): from 2.3 min (1 face) to 4.8 min (13 faces) on 16 vCPUs, summing to 14 min.", "r²SCAN+rVV10 single point, 28 runs: from 12 s (29 atoms, 3×3×3 k-mesh) to 8.3 min (87 atoms, 30 k-points, cell with vacuum) on 16 vCPUs (AMD EPYC), summing to 85 min.", "r²SCAN+rVV10 single point, 2 runs: 78 s (29 atoms, 36 k-points) and 2.8 min (58 atoms, 9 k-points, cell with vacuum) on 4 vCPUs (AMD EPYC).", "r²SCAN+rVV10 single point (174 atoms, 15 k-points, cell with vacuum): 10 min on 32 vCPUs (AMD EPYC).", "r²SCAN+rVV10 relaxation in a fixed cell, 5 runs (cell with vacuum): from 77 s (58 atoms, 4 k-points, 6 steps) to 7.0 min (87 atoms, 12 k-points, 7 steps) on 16 vCPUs, summing to 17 min.", "r²SCAN+rVV10 single point with band energies, 2 runs: 14 s (29 atoms, 3×3×3 k-mesh, bands at 1 k-point) and 4.0 min (87 atoms, 9 k-points, bands at 14 k-points, cell with vacuum) on 16 vCPUs (AMD EPYC).", "HSE06 single point with band energies (29 atoms, 3×3×3 k-mesh, bands at 3 k-points): 2.0 min on 32 vCPUs (AMD EPYC).", "HSE06 single point, 2 runs (58 atoms, cell with vacuum): 3.7 min (4 k-points) and 10 min (6 k-points) on 16 vCPUs (AMD EPYC).", "Together these used 42 vCPU-hours.", "These runs were for 8 cuts of its faces together."]}}